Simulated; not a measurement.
{"formula": "Fe6CN2", "space_group": "C2/m", "property": "band gap", "method": {"name": "HSE06, without phonons or spin–orbit coupling", "program": "dft", "known_error": "In our tests HSE06 left no gap in two magnets that are measured to have one of about 1 eV or more."}, "notes": ["The calculation keeps the crystal's symmetry, so it could miss a gap that needs orbitals or charges to order, or atoms to pair.", "The remaining notes are on the crystal's structure and ground state.", "r²SCAN can give a metal moments that are too large, or that the real one lacks, and can choose the wrong order."], "caution": "The crystal's structure or ground state is in some doubt; see the notes after the results.", "values": {"band_gap_eV": 0.0}, "structure": {"cell": {"a": 4.749, "b": 8.697, "c": 4.351, "beta": 90.86}, "sites": [["Fe", "4i", 0.3477, 0, 0.7586], ["Fe", "8j", 0.1598, 0.1753, 0.2352], ["C", "2a", 0, 0, 0], ["N", "4h", 0, 0.3394, 0.5]], "relaxed_in": "r²SCAN", "starting_structure": "a calculated one, made by putting other elements into a structure from the Materials Project or the Crystallography Open Database and relaxing it with the learned potential PET-OMat"}, "ground_state": {"method": "r²SCAN", "program": "dft", "energy_above_hull_meV_per_atom": 137, "band_gap_eV": 0.0, "magnetic_order": "ferrimagnetic"}, "notes_on_the_results": {"notes": ["Neither spin has a gap at the Fermi level in HSE06.", "The remaining notes are on the crystal's structure and ground state.", "The crystal's relaxation began in space group P-31m with 9 atoms in the primitive cell, and didn't keep that symmetry.", "Against the structure on which the magnetic orders were first compared, the lowest one's relaxation strains the crystal by up to 2.9% and shifts atoms by up to 0.07 Å."]}, "run_times": {"this_property": ["HSE06 single point with band energies, 2 runs (9 atoms, 162 k-points, bands at 14 k-points, spin-polarised): 3.9 to 7.7 min each on 16 vCPUs (AMD EPYC).", "PBEsol+U single point, 2 runs (9 atoms, 36 k-points, spin-polarised): 5 to 6 s each on 4 vCPUs.", "PBEsol+U search for the lowest filling of the orbitals (9 atoms, 36 k-points, spin-polarised, light settings): 14 s on 4 vCPUs (AMD EPYC 9R45).", "Together these used 3.1 vCPU-hours."]}}